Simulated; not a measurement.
{"property": "binding of a point defect to a dislocation", "host": "Ge", "host_structure": "diamond-cubic", "dislocation": "30° Shockley partial", "burgers_vector": "1/6⟨112⟩, 2.32 Å long", "line": "⟨110⟩", "glide_plane": "{111}", "form": "glide set, with its core atoms paired along the line", "defect": "Bi in place of Ge", "series": ["Substitutes for Ge, and its vacancy, at the 30° Shockley partial in Ge, by defect", "Bi in place of Ge at the dislocations of Ge, by dislocation", "Substitutional Bi at the 30° Shockley partial in diamond-cubic elements, by host"], "definition": "The defect's energy in the perfect crystal less that at its best place found at the core, each over the same cell without it, so that a positive value means attraction. The defect is defined by the atoms added and removed, and may take any shape. The main value has the Fermi level at the middle of each method's own gap, and on each side the charge that HSE06 makes stable there, among those found. The cores' own bands keep their filling.", "cell": "A periodic cell of 576 atoms, 16.1 Å long along the line, has two straight dislocations of opposite sign, joined by a ribbon of intrinsic stacking fault. Each lies 19 Å from the nearest other, and the cell was strained to cancel its mean stress, except along the line. One dislocation takes the defect.", "method": "Plane-wave PAW DFT in our DFT code, at 0 K, with no vibrations or spin–orbit coupling. Every run has a cutoff of 330 eV (the middle of its fade, and below the program's default for many elements), with our DFT code's larger frozen core for Ge, and Gaussian smearing of 0.01 eV. r²SCAN relaxed the structures, at its own lattice. The values in HSE06 and a dielectric-dependent r²SCAN hybrid (5.6% exact exchange, which is 1/ε∞ in r²SCAN) are single points on those. Each supercell's energy follows our DFT code's search for lower electronic states, magnetic ones included. The reference is a perfect supercell of 576 atoms with the same length along the line. Forces are under 0.02 eV/Å, at the k-point (¼, ¼, ¼). Charged cells have Kumagai and Oba's correction, with r²SCAN's static permittivity (a mean of 17.7), and the two cells are aligned by the potential at the atoms farthest from the cores. A charge counts only where our own test finds its carriers bound to the defect, and not spread through the cell or along a core. A carrier that only a hybrid's own relaxation would trap is missed.", "search": "At the core the learned potential PET-MAD made 79 relaxations, from unlike sites and from random leaps. At each charge of the main search another learned potential relaxed 59 starts. DFT relaxed 16 structures: the lowest of those and some sites picked for their strain or bonding, and at other charges its own lowest and some with a bond opened. The perfect crystal was searched likewise, with 3 in DFT.", "known_errors": "This kind of calculation missed its small check against measurements. In Si, r²SCAN binds neutral O 44% and neutral B 90% more strongly than measured, and neutral Au 53% more weakly, though measurements average over sites. A weaker check of sites, mostly against images of nitride alloys, passed with 9 of 10: in eight cases in GaN, AlN and diamond (four from one experiment) r²SCAN puts the solute on the observed side of the core, as its size alone would, and in GaN it picks the dislocation that gathers more Al, but not the one that gathers more Mg. Binding energies in other hosts, and the charge levels, are unchecked. In 15 repeats, a cell with 1.8 times the atoms changed r²SCAN's binding by 0.025 eV (3%) on average, and by up to 0.08 eV (20%) for a charged dopant in GaAs. In 5, a longer line changed it by 0.016 eV (1%) on average. In 29 random cases, two searches from different seeds, one twice as wide and neither with exchanges of atoms, gave main values within 0.05 eV in 25. For a vacancy and an interstitial in SiC they differed by 0.6 and 0.7 eV (19 and 66%). In 6 cases the energy at some charge differed by over 0.1 eV, so the other charges and the levels are less sure. On 67 bindings in 14 semiconductors, r²SCAN in VASP differed by 0.024 eV (2%) on average, and at most by 0.18 eV (43%), for Cu in InP. That leaves out five in which VASP ended in another spin state, and those in which it gave no value. In 58 tests of r²SCAN, PBEsol and RPBE on small cells, these settings gave forces within 0.5% of those at 600 eV with the default cores.", "doubts": ["Some of these results are doubtful; see the notes after them."], "charge": {"at_the_core": 1, "in_the_perfect_crystal": 1}, "binding_energy_eV": {"r²SCAN": 0.29, "HSE06": 0.26, "dielectric-dependent r²SCAN hybrid": 0.29}, "agreement": "All find attraction. They span 0.03 eV, or 11% of their mean size.", "by_charge": {"+1": {"r²SCAN at the core": "4 Ge at 2.67–2.80 Å, 0.0 μB", "r²SCAN in the perfect crystal": "4 Ge at 2.70 Å, 0.0 μB", "binding_eV": {"r²SCAN": 0.29, "HSE06": 0.26}}, "0": {"r²SCAN at the core": "4 Ge at 2.68–2.81 Å, 1.0 μB", "r²SCAN in the perfect crystal": "leaves electrons in a band"}, "−1": {"r²SCAN at the core": "4 Ge at 2.69–2.81 Å, 0.0 μB, but not stable while the clean core is neutral, so the core itself may hold these carriers", "r²SCAN in the perfect crystal": "leaves electrons in a band"}, "−3": {"r²SCAN at the core": "leaves electrons in a band", "r²SCAN in the perfect crystal": "not calculated"}}, "charge_levels": {"about": "Transitions between the charges that count, in eV above the perfect crystal's valence edge, so with no shallow, hydrogen-like ones. HSE06 has only the charges that r²SCAN makes stable in or near its gap, at the core or in the crystal. The core's are given only within the window in which the clean core stays neutral, as judged by the clean array's bands and by opening a bond to trap two carriers.", "r²SCAN": {"crystal's_gap": 0.34, "in_the_perfect_crystal": "none found", "window": [0.09, 0.23], "at_the_core": "none found", "binding_eV_with_the_Fermi_level_at_the_window's_ends": [0.29, 0.32]}, "HSE06": {"crystal's_gap": 0.77, "in_the_perfect_crystal": "none found", "window": [0.11, 0.61], "at_the_core": {"+1/0": 0.49}, "binding_eV_with_the_Fermi_level_at_the_window's_ends": [0.26, 0.39]}}, "by_place": {"about": "r²SCAN's binding at each unlike place that it relaxed, with the charge +1 there and in the perfect crystal.", "columns": ["x from the core's middle (Å)", "y", "the clean site's volume (% over the crystal's)", "nearest atoms", "binding (eV)"], "rows": [[-0.4, -3.3, 4.3, "4 Ge at 2.67–2.80 Å", 0.29], [2.0, -0.1, 8.5, "4 Ge at 2.73–2.74 Å", 0.28], [-0.5, -3.2, 5.8, "4 Ge at 2.68–2.80 Å", 0.28], [-1.8, 0.0, 8.5, "4 Ge at 2.73 Å", 0.26], [0.2, 0.9, 1.7, "4 Ge at 2.66–2.83 Å", 0.21], [11.2, -9.1, 0.1, "4 Ge at 2.69–2.70 Å", 0.01, "between the dislocations"], [-1.1, 4.2, -4.8, "4 Ge at 2.65–2.70 Å", -0.11]]}, "structures_in_r²SCAN": {"about": "Of the main states. Atoms are given in Å from the guest, with z along the line, and at the core y normal to {111}. The crystal's nearest neighbours are 2.46 Å apart. A Löwdin charge depends on its basis, and suits only a comparison of the two places.", "clean_core": {"period_ang": 8.03, "in_8.03_ang_of_line": {"rings_of_3_4_5_or_7_atoms": {"5": 3}, "atoms_without_their_four_usual_neighbours": {}}, "shortest_and_longest_bonds_ang": {"Ge–Ge": [2.41, 2.57]}, "least_and_greatest_bond_angle_deg": [90, 126]}, "at_the_core": {"ang_from_the_core's_middle": 3.3, "side": "away from the extra half-plane (stretched)", "clean_site's_Voronoi_volume_percent_over_the_crystal's": 4.3, "clean_site's_neighbours": {"Ge": 4}, "electron's_potential_energy_at_the_clean_site_over_the_far_atoms'_eV": -0.1, "nearest_atoms": "4 Ge at 2.67–2.80 Å", "ang_off_its_site": 0.08, "host_atoms_that_moved_over_0.3_bonds": 0, "Lowdin_charge_e": 0.32, "moment_added_to_the_cell_muB": 0.0, "charge_correction_eV": 0.04, "atoms": ["Bi 0.00 0.00 0.00", "Ge -1.37 0.84 2.14", "Ge -0.05 -2.74 0.14", "Ge 2.62 0.80 0.51", "Ge -1.46 0.84 -2.24", "Ge -1.46 3.25 1.53", "Ge 3.58 -0.12 -1.57", "Ge -0.03 -0.02 -4.00", "Ge 1.15 -3.41 -1.86", "Ge -0.04 -0.02 4.13", "Ge -3.66 -0.09 1.93", "Ge -2.43 -3.41 0.03", "Ge 1.14 -3.41 2.23", "Ge -3.72 -0.11 -2.12", "Ge 0.60 4.21 0.51", "Ge 2.33 0.76 -3.52", "Ge 2.78 3.23 0.86", "Ge -1.66 3.27 -2.43", "Ge 3.57 -0.13 2.56"]}, "in_the_perfect_crystal": {"nearest_atoms": "4 Ge at 2.70 Å", "ang_off_its_site": 0.0, "host_atoms_that_moved_over_0.3_bonds": 0, "Lowdin_charge_e": 0.35, "moment_added_to_the_cell_muB": 0.0, "charge_correction_eV": 0.05, "atoms": ["Bi 0.00 0.00 0.00", "Ge 1.28 -0.90 2.20", "Ge 1.28 -0.90 -2.20", "Ge 0.00 2.70 0.00", "Ge -2.54 -0.90 0.00", "Ge -0.01 0.01 -4.07", "Ge -0.01 0.01 4.07", "Ge -3.53 0.01 -2.05", "Ge -2.34 -3.34 0.00", "Ge -3.53 0.01 2.05", "Ge -1.18 3.32 -2.05", "Ge 1.18 -3.34 -2.03", "Ge -1.18 3.32 2.05", "Ge 1.18 -3.34 2.03", "Ge 3.54 0.01 -2.03", "Ge 2.37 3.32 0.00", "Ge 3.54 0.01 2.03"]}}, "notes_on_the_results": {"doubts": ["Our DFT code warned of gap_may_close in HSE06 and the dielectric-dependent r²SCAN hybrid."]}, "run_times": ["r²SCAN relaxation of the host alone in the dipole's cell, with a search for lower electronic states, in our DFT code (576 atoms): 397 s on 32 vCPUs (AMD EPYC).", "a search of a defect's sites and shapes, with the learned potential PET-MAD, 2 runs (576 atoms): 124 to 256 s each on 16 vCPUs (AMD EPYC).", "r²SCAN relaxation of the defect in the dipole's cell, with a search for lower electronic states, in our DFT code, 14 runs (576 atoms): 390 to 964 s each on 32 vCPUs (AMD EPYC).", "relaxations with a learned potential, and not DFT, 7 runs (576 atoms): 4 to 11 s each on one shared H100.", "r²SCAN relaxation of the defect in the dipole's cell, with a search for lower electronic states, in our DFT code, 2 runs (576 atoms): 32 to 35 s each on one H100.", "HSE06 single point of the defect in the dipole's cell, with a search for lower electronic states, in our DFT code, 3 runs (576 atoms): 48 to 60 s each on one H200.", "HSE06 single point of the host alone in the dipole's cell, with a search for lower electronic states, in our DFT code (576 atoms): 48 s on one H200.", "r²SCAN relaxation of carriers that the clean core traps, in the dipole's cell, with a search for lower electronic states, in our DFT code, 2 runs (576 atoms): 408 to 462 s each on 32 vCPUs (AMD EPYC).", "dielectric-dependent r²SCAN hybrid single point of the defect in the dipole's cell, with a search for lower electronic states, in our DFT code (576 atoms): 65 s on one H200.", "dielectric-dependent r²SCAN hybrid single point of the host alone in the dipole's cell, with a search for lower electronic states, in our DFT code (576 atoms): 66 s on one H200.", "r²SCAN relaxation of the host alone in the perfect supercell, with a search for lower electronic states, in our DFT code (576 atoms): 359 s on 32 vCPUs (AMD EPYC).", "r²SCAN relaxation of the defect in the perfect supercell, with a search for lower electronic states, in our DFT code, 3 runs (576 atoms): 479 to 975 s each on 32 vCPUs (AMD EPYC).", "HSE06 single point of the defect in the perfect supercell, with a search for lower electronic states, in our DFT code (576 atoms): 48 s on one H200.", "HSE06 single point of the host alone in the perfect supercell, with a search for lower electronic states, in our DFT code (576 atoms): 46 s on one H200.", "dielectric-dependent r²SCAN hybrid single point of the defect in the perfect supercell, with a search for lower electronic states, in our DFT code (576 atoms): 64 s on one H200.", "dielectric-dependent r²SCAN hybrid single point of the host alone in the perfect supercell, with a search for lower electronic states, in our DFT code (576 atoms): 62 s on one H200."]}